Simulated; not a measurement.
{"formula": "C11H11AgN2O3S", "space_group": "P-1", "property": "effective masses", "method": {"name": "r²SCAN+rVV10 without spin–orbit coupling or phonons, as the bare bands' conductivity masses, averaged over each edge's carriers at 300 K", "program": "The DFT code and BoltzTraP2 26.3.1"}, "notes": ["A carrier's mass is the harmonic mean over directions.", "The distance to the next band is the least at one k-point, among the states within 0.1 eV of the edge.", "Values are capped at 50 mₑ. A heavier mass is only rough, and the interpolation's noise can make it far too light.", "The remaining notes are on the crystal's structure and ground state.", "r²SCAN+rVV10 puts Cu's and Ag's filled d levels too high, so such a compound's gap is typically 0.6 to 1.1 eV too narrow, and can close."], "caution": "Some of these results are doubtful; see the notes after them.", "values": {"electron_mass_mₑ": 2.4, "electron_masses_by_direction_mₑ": {"along a": 0.86, "normal to the ac plane": 11, "normal to the ab plane": "over 50"}, "electron_density_of_states_mass_mₑ": 3.8, "effective_density_of_conduction_states_at_300_K_per_cm3": 1.8e+20, "conduction_bottom_at": "Γ", "distance_to_the_next_conduction_band_eV": 0.5, "hole_mass_mₑ": 2.8, "hole_masses_by_direction_mₑ": {"at 6° from a": 1.3, "at 12° from [01−1]": 5.0, "at 15° from [1−1−1]": 9.2}, "hole_density_of_states_mass_mₑ": 2.8, "effective_density_of_valence_states_at_300_K_per_cm3": 1.1e+20, "valence_top_at": "Γ", "distance_to_the_next_valence_band_eV": 0.18}, "structure": {"cell": {"a": 7.074, "b": 7.975, "c": 11.399, "alpha": 82.15, "beta": 75.5, "gamma": 64.84}, "sites": [["Ag", "2i", 0.0227, 0.1187, 0.3788], ["C", "2i", 0.0065, 0.5998, 0.828], ["C", "2i", 0.0292, 0.5128, 0.2388], ["C", "2i", 0.1131, 0.1713, 0.0097], ["C", "2i", 0.1561, 0.2909, 0.0807], ["C", "2i", 0.2306, 0.516, 0.2163], ["C", "2i", 0.2985, 0.9768, 0.7027], ["C", "2i", 0.3565, 0.2962, 0.0591], ["C", "2i", 0.3412, 0.2356, 0.4445], ["C", "2i", 0.3945, 0.407, 0.1268], ["C", "2i", 0.4658, 0.7564, 0.5582], ["C", "2i", 0.4911, 0.9856, 0.6995], ["O", "2i", 0.1319, 0.6861, 0.4155], ["O", "2i", 0.2102, 0.8461, 0.2237], ["O", "2i", 0.4997, 0.5897, 0.2979], ["N", "2i", 0.2857, 0.8653, 0.6302], ["N", "2i", 0.3298, 0.1182, 0.3761], ["H", "2i", 0.0355, 0.7517, 1.0221], ["H", "2i", 0.1003, 0.4025, 0.6921], ["H", "2i", 0.2434, 0.1178, 0.9313], ["H", "2i", 0.1659, 0.5965, 0.8109], ["H", "2i", 0.1505, 0.0622, 0.7614], ["H", "2i", 0.0997, 0.0525, 0.0657], ["H", "2i", 0.1936, 0.3218, 0.5028], ["H", "2i", 0.4845, 0.2148, -0.0125], ["H", "2i", 0.4553, 0.6663, 0.4994], ["H", "2i", 0.4495, 0.5893, 0.8908], ["H", "2i", 0.5036, 0.0794, 0.7547], ["S", "2i", 0.2733, 0.6701, 0.2949]], "relaxed_in": "r²SCAN+rVV10", "starting_structure": "a measured one from the Crystallography Open Database"}, "ground_state": {"method": "r²SCAN+rVV10", "program": "dft", "energy_above_hull_meV_per_atom": 245, "magnetic_order": "none"}, "notes_on_the_results": {"notes": ["Electrons, whose edge lies at Γ: 0.86 mₑ along a, 10.8 normal to the ac plane and 140 normal to the ab plane, with a harmonic mean of 2.37. Their density-of-states mass, with all bands and valleys, is 3.77 mₑ. At the edge's own wavevector, the next band lies 0.58 eV higher. Among the states within 0.1 eV of the edge, that vertical distance falls to about 0.50 eV.", "The gap of these bands, 1.47 eV, is well under HSE06's with spin–orbit coupling, 2.58, so their edges may be other states than the real ones, or have other shapes.", "The remaining notes are on the crystal's structure and ground state.", "Its volume ends 7% smaller than in the measured structure from which it began. The calculation leaves out thermal and zero-point expansion."], "on_the_method": {"known_error": "These bands' gap is far from HSE06's, which our tests don't cover, and a light band's mass can then be off by a factor of two or more."}}, "run_times": {"this_property": ["r²SCAN+rVV10 single point with band energies, 5 runs (58 atoms, 24 k-points): from 22 s (bands at 56 k-points) to 3.2 min (bands at 276 k-points) on 16 vCPUs (AMD EPYC), summing to 6.4 min.", "BoltzTraP2, band interpolation and Boltzmann transport (58 atoms, 3 bands, 574 irreducible k-points): 4 s on 4 vCPUs (Intel Xeon).", "Together these used 1.7 vCPU-hours."]}}